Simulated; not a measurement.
{"formula": "ScAlO3", "space_group": "Pnma", "property": "point defect", "of": {"defect": "Zr on Sc's site"}, "method": {"name": "HSE06 supercell at one k-point, with the atoms held where r²SCAN left them after a search in PBEsol, and corrected for its size", "program": "VASP 6.6.1, with our DFT code for the band gap and the permittivities, and pydefect 0.10.1 for the correction", "known_error": "Twenty donors' levels were 0.13 eV from measured ones on average, but the eight deeper than 0.1 eV were 0.3 off and the worst 1.2."}, "notes": ["Charges from +1 to −1 were calculated, in a supercell of 80 atoms whose images lie 9.9 Å apart. There, at one mean-value k-point, away from Γ, VASP relaxed eight defect structures with PBEsol, and then, with r²SCAN, the best at each charge that the defect held. A relaxation stops, often at its first step in the second functional, once it is predicted to gain under 4 meV more in the first or 8 meV in the second, and that gain is counted. One that runs out of steps may have up to 50 meV left. The size correction (after Kumagai and Oba) uses a static permittivity of 16 to 20 by axis.", "Only the nearest neighbours are listed, so longer bonds may be left out.", "The remaining notes are on the crystal's structure and ground state.", "The gap in r²SCAN is typically 20 to 30% too narrow, by our tests."], "caution": "Some of these results are doubtful; see the notes after them.", "structure": {"cell": {"a": 5.223, "b": 7.211, "c": 4.929}, "sites": [["Sc", "4c", 0.0695, 0.25, 0.4784], ["Al", "4a", 0, 0, 0], ["O", "4c", 0.4555, 0.25, 0.6208], ["O", "8d", 0.1947, 0.5617, 0.6915]], "relaxed_in": "r²SCAN", "starting_structure": "a measured one from the Crystallography Open Database"}, "values": {"host_band_gap_eV": 6.57, "stable_charges": [1, 0], "further_charges_may_be_stable": true, "transition_levels": [{"charges": "+1/0", "above_valence_band_eV": 5.68, "below_conduction_band_eV": 0.89}]}, "ground_state": {"method": "r²SCAN", "program": "our DFT code", "energy_above_hull_meV_per_atom": 15, "magnetic_order": "none"}, "notes_on_the_results": {"notes": ["VASP then ran HSE06 on two of the defect's structures and on the perfect cell, with the atoms held. Those are the states that were stable in r²SCAN or might become so, and the hybrid hasn't tested any other charge. The valence-band top is the perfect cell's highest level, moved by r²SCAN's step from its k-point to the true top, and the gap of 6.6 eV is HSE06's by our DFT code.", "As the Fermi level rises through the gap, the defect's charge goes from +1 to 0. (+1/0) lies 5.68 eV above the valence-band top and 0.89 eV below the conduction-band bottom. No negative state was found to be stable in the gap.", "Counting from the valence-band top, the study from r²SCAN's energies, in the same gap, has (+1/0) at 5.61 eV.", "At a charge of +1, it has 8 O at 2.07 to 2.49 Å, where Sc had 8 O at 2.06 to 2.57 Å. At a charge of 0, with one unpaired electron and 82% of the atoms' spin on one Zr, it has 8 O at 2.15 to 2.46 Å, where Sc had 8 O at 2.06 to 2.57 Å.", "Where Zr has a partly filled d or f shell, its levels are less sure, since its structures and spins are r²SCAN's, and a hybrid too can misplace such a shell. At a charge of −1 the extra electrons spread widely from each of the search's usual starting structures that settled in PBEsol, whose conduction band lies too low. So four distorted starting structures were relaxed again at a k-point where that band lies 0.13 eV higher. None gave a settled structure with those electrons localised in the gap. A DX centre isn't ruled out.", "HSE06 often makes so wide a gap too narrow, by a few tenths of an eV or, in the widest, by over 2 eV, so levels may lie further from one edge or both than is given, and one just inside the true gap may be missed."]}, "run_times": {"this_property": ["Our DFT code, r²SCAN single point (20 atoms, 72 k-points): 7 s on 4 vCPUs (AMD EPYC).", "Our DFT code, HSE06 single point with band energies (20 atoms, 36 k-points, bands at 4 k-points): 47 s on 16 vCPUs (AMD EPYC).", "Our DFT code, r²SCAN single point with band energies (20 atoms, 96 k-points, bands at 4 k-points): 13 s on 4 vCPUs (AMD EPYC).", "Our DFT code, r²SCAN DFPT Γ-point phonons, permittivity and Born charges with their ground state (20 atoms, 72 k-points, further k-points of its own for the field's response): 28 s on 16 vCPUs (AMD EPYC).", "pydefect, finite-size charge corrections, 9 runs: 2 s each on 4 vCPUs, summing to 18 s.", "Its runs, timed or not, include those on the perfect crystal, and the semilocal search for the defect's structures."]}}